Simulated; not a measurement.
{"formula": "NiMn2(PO4)3", "space_group": "C2", "property": "dielectric response", "method": {"name": "r²SCAN+U (U = 2.4 eV on Ni and 1.7 eV on Mn) finite displacements for the vibrations and the Born charges, by forces and Berry phases, and HSE06 perturbation theory for the electronic permittivity, at 0 K, in its magnetic order", "program": "dft", "known_error": "In our tests of this method on magnetic insulators in which HSE06 gave a value, most of them with a U, the electronic permittivity was typically 5% from the measured one (12 crystals, whose mean errors reached 10%), and the static one typically 7% (15, many measured at room temperature, whose mean errors reached 21%)."}, "notes": ["Perturbation theory here doesn't take r²SCAN with spin, so the electronic permittivity is HSE06's, on the same structure.", "The indices and the reflectance, at normal incidence, hold well below the gap and above the vibrations, and the polarisability is by Clausius and Mossotti's relation. A single permittivity is a mean over directions, and the single index and the reflectance follow from the mean electronic permittivity. The principal indices are listed lowest first, and the birefringence is their spread.", "Tensors have x along a and y in the plane of a and b, and a Born tensor is that of the atom at its site's listed position, with a row for each direction of the field. An element's sites are numbered in the structure's order.", "The listed frequencies are harmonic, at Γ and transverse, with each degenerate set given once. Stability away from Γ wasn't calculated.", "The remaining notes are on the crystal's structure and ground state.", "In our tests on oxides, the gap in r²SCAN with a U missed measured ones by 0.5 eV on average, and was about as often too wide as too narrow.", "r²SCAN+U can choose the wrong magnetic order, or give one to a crystal that really has none.", "With a U, an order of the d orbitals can distort a crystal far more than it really does."], "caution": "Some of these results are doubtful; see the notes after them.", "values": {"static_permittivity": 8.87, "electronic_permittivity": 3.82, "ionic_permittivity": 5.05, "refractive_index": 1.95, "principal_refractive_indices": [1.934, 1.948, 1.98], "birefringence": 0.046, "reflectance_below_the_gap": 0.104, "electronic_polarisability_Å3_per_formula_unit": 24.1, "static_permittivity_tensor": [[8.89, 0, -0.22], [0, 8.76, 0], [-0.22, 0, 8.96]], "electronic_permittivity_tensor": [[3.9, 0, -0.06], [0, 3.8, 0], [-0.06, 0, 3.76]], "born_charges_e": [{"site": "Ni", "mean": 2.33, "tensor": [[3.03, 0.01, -0.47], [0.05, 2.01, 0.22], [-0.38, -0.04, 1.95]]}, {"site": "Mn1", "mean": 4.42, "tensor": [[4.94, 0.06, -0.11], [-0.14, 4.02, -0.28], [-0.27, 0.32, 4.31]]}, {"site": "Mn2", "mean": 3.88, "tensor": [[4.0, -0.48, 0.16], [-0.07, 3.88, 0.04], [0.42, -0.34, 3.77]]}, {"site": "P1", "mean": 4.89, "tensor": [[5.07, 0, -0.84], [0, 5.1, 0], [-0.34, 0, 4.49]]}, {"site": "P2", "mean": 3.91, "tensor": [[2.71, 0, -0.4], [0, 4.21, 0], [2.1, 0, 4.82]]}, {"site": "P3", "mean": 4.29, "tensor": [[3.64, -0.89, 1.17], [0.72, 5.02, -0.54], [0.76, 0.08, 4.21]]}, {"site": "P4", "mean": 4.87, "tensor": [[5.04, 0.61, 0.62], [-0.3, 4.37, -0.26], [-0.54, -0.4, 5.2]]}, {"site": "O1", "mean": -2.18, "tensor": [[-3.92, 1.03, -1.19], [0.94, -1.2, 0.39], [-0.97, 0.45, -1.43]]}, {"site": "O2", "mean": -2.09, "tensor": [[-3.15, -0.93, -0.98], [-1.0, -1.52, -0.26], [-1.49, -0.7, -1.6]]}, {"site": "O3", "mean": -2.25, "tensor": [[-2.75, 1.75, 0.71], [1.86, -2.88, -0.63], [0.97, -0.9, -1.14]]}, {"site": "O4", "mean": -1.8, "tensor": [[-1.59, -0.8, 0.38], [-1.08, -2.45, 0.44], [-0.24, 0.15, -1.35]]}, {"site": "O5", "mean": -1.78, "tensor": [[-1.25, 0.18, 0.11], [0.32, -1.47, 1.09], [-0.47, 1.09, -2.62]]}, {"site": "O6", "mean": -2.09, "tensor": [[-1.81, -0.28, 0.03], [-0.58, -2.1, -1.25], [-0.24, -0.93, -2.36]]}, {"site": "O7", "mean": -2.25, "tensor": [[-1.83, -0.58, 1.34], [-0.68, -1.27, 1.3], [1.57, 1.13, -3.65]]}, {"site": "O8", "mean": -1.82, "tensor": [[-1.37, 0.44, 0.54], [0.21, -1.72, -0.67], [0.66, -0.59, -2.36]]}, {"site": "O9", "mean": -1.85, "tensor": [[-1.37, 0.52, 0.01], [0.04, -3.36, -0.1], [0.06, -0.27, -0.81]]}, {"site": "O10", "mean": -2.08, "tensor": [[-1.65, -0.13, 0.19], [0.2, -3.32, 0.17], [0.36, 0.69, -1.28]]}, {"site": "O11", "mean": -2.06, "tensor": [[-1.99, -0.69, -0.86], [-0.22, -1.3, -0.63], [-0.4, -0.93, -2.89]]}, {"site": "O12", "mean": -1.95, "tensor": [[-1.88, 0.8, -1.06], [0.38, -1.37, 0.99], [-0.66, 0.93, -2.61]]}], "infrared_active_frequencies_cm-1": [84, 88, 89, 95, 102, 115, 135, 137, 147, 149, 153, 163, 164, 172, 178, 180, 190, 192, 194, 200, 202, 216, 218, 225, 232, 238, 240, 242, 247, 250, 257, 259, 268, 272, 277, 288, 294, 295, 304, 311, 324, 332, 351, 357, 362, 364, 372, 379, 381, 382, 394, 395, 407, 416, 426, 439, 442, 448, 456, 471, 474, 476, 505, 509, 517, 518, 520, 525, 533, 545, 545, 553, 557, 560, 577, 625, 635, 647, 661, 667, 698, 889, 903, 937, 944, 950, 959, 964, 977, 985, 1005, 1033, 1045, 1053, 1060, 1065, 1073, 1075, 1085, 1096, 1132, 1135, 1150, 1156, 1223], "permittivity_that_each_adds": [0.01, 0.04, 0.0, 0.0, 0.01, 0.0, 0.0, 0.08, 0.1, 0.04, 0.01, 0.11, 0.04, 0.03, 0.07, 0.03, 0.0, 0.0, 0.01, 0.0, 0.0, 0.17, 0.0, 0.12, 0.04, 0.0, 0.0, 0.01, 0.03, 0.01, 0.06, 0.02, 0.02, 0.01, 0.01, 0.01, 0.01, 0.07, 0.02, 0.0, 0.18, 0.12, 0.0, 0.3, 0.23, 0.04, 0.03, 0.0, 0.02, 0.1, 0.42, 0.21, 0.64, 0.01, 0.03, 0.0, 0.04, 0.02, 0.01, 0.01, 0.0, 0.01, 0.0, 0.0, 0.01, 0.0, 0.0, 0.01, 0.0, 0.0, 0.0, 0.0, 0.01, 0.0, 0.0, 0.1, 0.01, 0.0, 0.0, 0.0, 0.0, 0.16, 0.11, 0.23, 0.04, 0.04, 0.02, 0.11, 0.14, 0.0, 0.0, 0.0, 0.0, 0.02, 0.01, 0.06, 0.0, 0.01, 0.09, 0.04, 0.07, 0.0, 0.01, 0.0, 0.09], "other_optical_frequencies_cm-1": [], "highest_polar_longitudinal_frequency_cm-1": 1294}, "structure": {"cell": {"a": 14.202, "b": 8.482, "c": 8.458, "beta": 125}, "sites": [["Ni", "4c", 0.2488, 0, 0.2458], ["Mn", "4c", 0.1076, 0.5008, 0.8903], ["Mn", "4c", 0.1107, 0.001, 0.3957], ["P", "2a", 0, 0.7881, 0], ["P", "2b", 0, 0.7025, 0.5], ["P", "4c", 0.1465, 0.1485, 0.7941], ["P", "4c", 0.1474, 0.3555, 0.2848], ["O", "4c", 0.031, 0.3955, 0.2452], ["O", "4c", 0.0339, 0.0946, 0.7577], ["O", "4c", 0.0546, 0.687, 0.9228], ["O", "4c", 0.0673, 0.7958, 0.4461], ["O", "4c", 0.0912, 0.5899, 0.6659], ["O", "4c", 0.0971, 0.8919, 0.1592], ["O", "4c", 0.1598, 0.416, 0.1284], ["O", "4c", 0.1618, 0.1089, 0.6377], ["O", "4c", 0.1663, 0.3306, 0.8196], ["O", "4c", 0.1689, 0.1777, 0.2982], ["O", "4c", 0.2339, 0.4341, 0.4847], ["O", "4c", 0.238, 0.0749, 0.996]], "relaxed_in": "r²SCAN+U (U = 2.4 eV on Ni and 1.7 eV on Mn)", "starting_structure": "a calculated one from the Materials Project"}, "ground_state": {"method": "r²SCAN+U", "program": "dft", "energy_above_hull_meV_per_atom": 41, "magnetic_order": "antiferromagnetic"}, "notes_on_the_results": {"notes": ["Of the 5.05 that the ions add to the mean permittivity, 0.64 comes from the vibration at 407 cm⁻¹ (kinetic energy 63% O and 29% Mn) and 0.42 from that at 394 cm⁻¹ (67% O and 28% Mn). The lowest vibration that adds 0.1 or more is at 147 cm⁻¹ (52% O and 41% Ni), and adds 0.10. The polar vibrations' mean frequency, weighted by what each adds and taken over inverse squares, is 312 cm⁻¹. That leaves out those under 137 cm⁻¹, which together add only 0.07.", "The lowest optical vibration's kinetic energy is 97% O, and the highest one's 63% O and 37% P.", "In this method a strain lowers the structure's energy, so it is mechanically unstable, and these values are for it undistorted.", "Where the gap without exact exchange is narrow or closed, as it is here, HSE06's electronic permittivity can be far off.", "For comparison, the crystal was relaxed again and calculated wholly in PBEsol, with a U of 3.9 eV on Mn and 6.2 eV on Ni. Its volume there is 0.6% larger. Its gap on the k-mesh is then 0.70 eV. That gives a mean electronic permittivity of 5.81 and a static one of 11.0, with the lowest vibration at 73 cm⁻¹. That relaxation, and any run in PBEsol with phonons or Berry phases, count in this record's times, but not in its values.", "The remaining notes are on the crystal's structure and ground state.", "The crystal's relaxation began in space group R-3c with 36 atoms in the primitive cell, and didn't keep that symmetry."]}, "run_times": {"this_property": ["r²SCAN+U finite-difference Γ-point phonons with their ground state (36 atoms, 60 k-points, spin-polarised): 3.6 h on 16 vCPUs (Intel Xeon).", "r²SCAN+U single point with Berry-phase polarisation, 109 runs (36 atoms, 5×5×5 k-mesh, spin-polarised): 74 s to 5.2 min each on 16 vCPUs, summing to 5.4 h.", "HSE06 single point (36 atoms, 24 k-points, spin-polarised): 15 min on 16 vCPUs (AMD EPYC).", "HSE06 DFPT permittivity and Born charges with their ground state (36 atoms, 24 k-points, further k-points of its own for the field's response, spin-polarised): 42 min on 32 vCPUs (Intel Xeon).", "PBEsol+U single point, 4 runs (36 atoms, spin-polarised): from 27 s (24 k-points) to 2.7 min (128 k-points) on 16 vCPUs (Intel Xeon), summing to 4.9 min.", "PBEsol+U search for the lowest filling of the orbitals (36 atoms, 9 k-points, spin-polarised, light settings): 82 s on 4 vCPUs (Intel Xeon).", "PBEsol+U relaxation (36 atoms, 48 k-points, spin-polarised, 9 steps): 3.0 min on 16 vCPUs (Intel Xeon).", "PBEsol+U single point with band energies, 3 runs (36 atoms, 105 k-points, spin-polarised): from 72 s (bands at 15 k-points) to 5.3 min (bands at 95 k-points) on 16 vCPUs (Intel Xeon), summing to 9.8 min.", "PBEsol+U DFPT Γ-point phonons, permittivity and Born charges with their ground state (36 atoms, 60 k-points, further k-points of its own for the field's response, spin-polarised): 83 min on 16 vCPUs (Intel Xeon).", "Together these used 196 vCPU-hours."]}}